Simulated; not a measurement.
{"formula": "ZnTe", "space_group": "F-43m", "property": "point defect", "of": {"defect": "Cl on Te's site"}, "method": {"name": "HSE06 supercell at one k-point, with the atoms relaxed from where r²SCAN+rVV10 left them after a search in PBEsol, and corrected for its size, with r²SCAN+rVV10's changes of energy in a larger supercell of 128 atoms", "program": "VASP 6.6.1, with our DFT code for the band gap and the permittivities, and pydefect 0.10.1 for the correction", "known_error": "This sort of defect wasn't checked systematically, but donors' levels deeper than 0.1 eV were 0.3 eV from measured ones on average, and anion vacancies' 0.5 eV; those tests had no larger supercell and no relaxation in the hybrid. This method failed a later check on impurities of many sorts, though it would have passed without the cases in Ge. It missed 11 of 52 measured levels, and we allowed at most a fifth. With each missed one put at a band edge, it was off by 17% of the gap on average, and a guess of mid-gap by 24%. That leaves out 54 more, which it hadn't settled or hadn't been run for. Of the 33 in hosts other than Ge it missed 2, and was off by 9%, against that guess's 24%."}, "notes": ["Charges from +1 to −1 were calculated, in a supercell of 54 atoms whose images lie 12.9 Å apart. There, at one mean-value k-point, away from Γ, VASP relaxed 14 defect structures with PBEsol, and then, with r²SCAN+rVV10, the best at each charge that the defect held. A relaxation stops, often at its first step in the second functional, once it is predicted to gain under 4 meV more in the first or 8 meV in the second, and that gain is counted. One that runs out of steps may have up to 50 meV left. The size correction (after Kumagai and Oba) uses a static permittivity of 10.3.", "Only the nearest neighbours are listed, so longer bonds may be left out.", "The remaining notes are on the crystal's structure and ground state.", "The gap in r²SCAN+rVV10 is typically 20 to 30% too narrow, by our tests.", "With spin–orbit coupling a gap in r²SCAN+rVV10 is usually too narrow, so it needn't be nearer the real one than the gap without."], "caution": "Some of these results are doubtful; see the notes after them.", "structure": {"cell": {"a": 6.082}, "sites": [["Zn", "4a", 0, 0, 0], ["Te", "4c", 0.25, 0.25, 0.25]], "relaxed_in": "r²SCAN+rVV10", "starting_structure": "a measured one from the Crystallography Open Database"}, "values": {"host_band_gap_eV": 2.32, "stable_charges": null, "transition_levels": [{"charges": "+1/-1", "above_valence_band_eV": null, "below_conduction_band_eV": null}]}, "ground_state": {"method": "r²SCAN+rVV10", "program": "our DFT code", "energy_above_hull_meV_per_atom": 0, "magnetic_order": "none"}, "notes_on_the_results": {"notes": ["VASP then relaxed the perfect cell and four of the defect's structures in HSE06, on the same lattice but without dispersion forces. The perfect cell's atoms hardly moved. The valence-band top is the perfect cell's highest level, moved by r²SCAN's step from its k-point to the true top, and the gap of 2.3 eV is HSE06's by our DFT code. These values leave out spin–orbit coupling, which narrows the ground state's gap by 0.28 eV.", "With r²SCAN+rVV10, VASP also relaxed the states that are stable or nearly so in a larger supercell, of 128 atoms whose images lie 17.2 Å apart, and corrected them likewise. That changed their energies by 0.00 eV at +1, +0.04 eV at 0 and −0.01 eV at −1. HSE06 wasn't run in that cell, and its energies at those charges are given the same changes.", "As the Fermi level rises through the gap, the defect's charge seems to go from +1 to −1. (+1/−1) isn't settled: at a charge of 0, the search for a trapped electron found only one that has at most a quarter of its orbital on any one atom, and whose depth this method can't give. Whatever that state's energy, the charges +1 and −1 cross 1.84 eV above the valence-band top and 0.48 eV below the conduction-band bottom, so the donor level is at least that deep. The charge of −1 may not be stable at all, since the state at a charge of 0 may lie lower.", "Counting from the valence-band top, the study from r²SCAN+rVV10's energies, in the same gap, has (+1/−1) at 1.67 eV. Not all of that study's levels are settled.", "At a charge of +1, it has 3 Zn at 2.53 to 2.63 Å, where Te had 4 Zn at 2.63 Å (of which 1 Zn is now 3.43 Å away), and lies 0.3 Å off the site. At a charge of −1, it has 2 Zn at 2.37 Å, where Te had 4 Zn at 2.63 Å (of which 2 Zn are now 3.00 to 3.05 Å away), and lies 0.8 Å off the site, and 2 Zn atoms have moved 1.0 to 1.1 Å off their sites.", "The defect's own relaxation in HSE06 gained 0.00 eV at +1, 0.00 eV at 0 and 0.01 eV at −1.", "These further numbers aren't settled. By HSE06's own states, at +1, 0 and −1, (+1/0) lies 0.00 eV inside the conduction band.", "The functionals r²SCAN+rVV10 and DD-RSH-CAM agree that this defect can turn positive (a donor level) or negative (an acceptor level), and that it is stable at a charge of +1 and −1. A level counts here however deep it is, and needn't dope the crystal. Further charges may be stable in r²SCAN+rVV10. The defect has no settled list of charges in HSE06. No level has a value in two of them. These results aren't independent: each hybrid starts from r²SCAN+rVV10's structures and spins and tries no other charge, and r²SCAN+rVV10 takes HSE06's band edges."]}, "run_times": {"this_property": ["Our DFT code, r²SCAN single point, 2 runs (2 atoms): 4 s (6×6×6 k-mesh) and 5 s (9×9×9 k-mesh) on 4 vCPUs (AMD EPYC).", "Our DFT code, r²SCAN single point with band energies, 3 runs (2 atoms): from 3 s (6×6×6 k-mesh, bands at 9 k-points) to 4 s (6×6×6 k-mesh, bands at 45 k-points) on 4 vCPUs (AMD EPYC), summing to 10 s.", "Our DFT code, HSE06 single point with band energies (2 atoms, 6×6×6 k-mesh, bands at 3 k-points): 14 s on 16 vCPUs (AMD EPYC).", "Our DFT code, r²SCAN DFPT Γ-point phonons, permittivity and Born charges with their ground state (2 atoms, 7×7×7 k-mesh, further k-points of its own for the field's response): 13 s on 4 vCPUs (AMD EPYC).", "pydefect, finite-size charge corrections, 28 runs: 1 to 3 s each on 4 vCPUs, summing to 62 s.", "Its runs, timed or not, include those on the perfect crystal, and the semilocal search for the defect's structures."]}}